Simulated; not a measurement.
{"formula": "Ni2P3O10", "space_group": "P2_1/m", "property": "refractive index and optical absorption", "method": {"name": "r²SCAN+U by independent particles, moved to HSE06's gap, without excitons, local fields, phonons or spin–orbit coupling", "program": "dft", "known_error": "We have no test on magnets, and in our tests on 54 other crystals with direct gaps over 1.2 eV, it missed the refractive index measured below the gap by 3% on average."}, "notes": ["HSE06 can hold up moments and open a false gap in a compound that is really a metal, as many with one d electron or a mixed valence are.", "The onsets share the error of HSE06's gap. In our tests on 44 magnetic insulators of 3d metals, HSE06 missed the measured gap, mostly an edge of absorption, by 0.7 eV on average, and was usually too wide.", "The remaining notes are on the crystal's structure and ground state.", "In our tests on oxides of divalent Mn or Ni, the gap in r²SCAN with a U was mostly too narrow, by up to 1.8 eV.", "r²SCAN+U can choose the wrong magnetic order, or give one to a crystal that really has none."], "caution": "Some of these results are doubtful; see the notes after them.", "values": {"refractive_index_at_long_wavelengths": 2.28, "electronic_permittivity": 5.19, "refractive_index_at_589_nm": 1.33, "refractive_index_at_589_nm_by_polarisation": {"along b": 0.94, "at 26° from a": 1.36, "at 18° from c": 1.7}, "birefringence_at_long_wavelengths": 0.759, "birefringence_at_589_nm": 0.764, "abbe_number": null, "onset_of_direct_absorption_at_1_per_μm_eV": 1.21, "onset_above_band_gap_eV": 0.04, "onset_of_direct_absorption_at_10_per_μm_eV": 1.23, "direct_absorption_at_589_nm_per_μm": 15, "efficiency_of_an_ideal_solar_cell_0.5_μm_thick_by_direct_absorption_percent": 31.8}, "structure": {"cell": {"a": 4.631, "b": 8.304, "c": 8.91, "beta": 98.31}, "sites": [["Ni", "4f", 0.0475, 0.0675, 0.3385], ["P", "2e", 0.3406, 0.25, 0.8132], ["P", "2e", 0.4865, 0.25, 0.1462], ["P", "2e", 0.6081, 0.25, 0.537], ["O", "2e", 0.2959, 0.25, 0.4546], ["O", "2e", 0.5392, 0.25, 0.9749], ["O", "2e", 0.6009, 0.25, 0.7143], ["O", "2e", 0.7924, 0.25, 0.2351], ["O", "4f", 0.1794, 0.0951, 0.7921], ["O", "4f", 0.2287, 0.5959, 0.4927], ["O", "4f", 0.3074, 0.1024, 0.1757]], "relaxed_in": "r²SCAN+U (U = 2.4 eV on Ni)", "starting_structure": "a calculated one from the Materials Project"}, "ground_state": {"method": "r²SCAN+U", "program": "dft", "energy_above_hull_meV_per_atom": 66, "magnetic_order": "antiferromagnetic"}, "notes_on_the_results": {"notes": ["Every transition is moved up by 0.88 eV, which makes the least direct gap 1.21 eV, as in HSE06. The band gap in HSE06 is 1.17 eV, and without phonons nothing is absorbed between the two.", "The transition across r²SCAN+U's least direct gap is weak: its Kane energy 2|p|²/m is 0.01 eV, as a mean over polarisations. That is summed over the 2 transitions within about 0.03 eV of the lowest. No transition at that point up to 3.0 eV higher has a mean Kane energy of 1 eV. But absorption is strong just above that gap, so the transition across the least direct gap doesn't describe the edge.", "The polarisations' onsets lie close together: their spread, from where one reaches 1 per μm to where all do, is 0.01 eV.", "Up to 8 eV, the mean ε₂, smoothed by 0.1 eV, has 5 peaks, of which the lowest in energy and the most prominent are 9.6 at 1.4 eV, 1.4 at 2.7 eV, 0.35 at 4.0 eV and 0.74 at 7.3 eV.", "Light of 589 nm lies above the direct gap, so the index there is the real part of a complex one, which we haven't tested and which can change fast with the wavelength. The mean index rises by 0.1930 from 656 to 486 nm, for an Abbe number of 1.6, which doesn't count, since the crystal absorbs at or near those wavelengths.", "Sunlight (AM1.5G) offers 41.4 mA/cm² above the band gap of 1.17 eV, of which a film 500 nm thick on a mirror, with no reflection at its front, absorbs 39.4. With only the radiative loss of a perfect absorber with that gap, a film's efficiency would be 31.8%. That is as uncertain as the absorption near the edge.", "The shift exceeds the gap that it corrects, so the strength of the absorption near the edge is uncertain. Where that absorption is strong, the index is uncertain too, even at long wavelengths. In a magnet one shift for all transitions is crude, and those within an ion's own shell, which colour many such crystals, are missing."]}, "run_times": {"this_property": ["HSE06 single point with band energies (60 atoms, 12 k-points, bands at 8 k-points, spin-polarised): 1.8 min on 32 vCPUs (AMD EPYC).", "r²SCAN+U single point with independent-particle optics (60 atoms, 64 k-points, 418 bands, k·p interpolation between the k-points, spin-polarised): 5.7 min on 16 vCPUs (AMD EPYC).", "r²SCAN+U single point with independent-particle optics (60 atoms, 64 k-points, 1 k-point for the optics, 107 empty bands, spin-polarised): 4.7 min on 16 vCPUs (AMD EPYC).", "Together these used 3.7 vCPU-hours."]}}